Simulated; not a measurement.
{"series": "On MgF₂(110), MCl₃ hands one Cl to one Mg atom, and leaves with one of the surface's halogen atoms", "what_changes": "the central atom M", "about": "These values are gathered from the members' own records, and the series may have further members that aren't given here. A pair of members is compared in the methods that have both. The methods disagree on it if two put it in opposite orders, each by more than any stated margin, and it's otherwise too close to tell if one is within that margin. Signs are counted likewise. A percentage is null where the mean size is within the margin. Agreement between methods doesn't show that they're right.", "quantities": [{"quantity": "the largest rise on the whole way from the reactants to the products, any desorption included, in eV", "methods_and_checks": ["A model of a step in thermal atomic layer etching. Materials and reagents are varied systematically, so this pair needn't be a known or workable etch. A star marks what is bound to the surface. Each gas is the one written molecule, though some would condense or form dimers, as those of Al and Ga do strongly. Plane-wave PAW DFT on slabs in the DFT code, with no zero-point terms. A learned potential proposed the structures, r²SCAN+rVV10 converged them, and any other method is a single point on those. This sort missed our check against the temperatures at which chlorosilanes begin to exchange Cl for F on fluoride powders, which tests only an order. Over 14 cases, the path's highest point over the free reagent in r²SCAN+rVV10 put 16 of 22 like pairs (73%) in the measured order, where the mark was 75% and chance gives 50%. No other reagent or sort of surface was tested. Si(CH₃)₄, which doesn't react, lay above SiCl₄ on 5 of the 5 fluorides that have both values, where the mark was 5 of 6. No single step's measured barrier was found. RPBE has no dispersion term, so can put a state that dispersion binds, as it does a large adsorbed molecule, far too high. The methods' agreement is therefore also counted without it. A search with twice the effort and another seed led DFT to a highest saddle or a product over 0.1 eV lower in 8 of 28 repeated cases (by up to 1.19 eV), and to another sort of outcome in 3. On bare oxides alone, it found a lower one in 4 of 7. "], "members": [{"member": "Al", "note": "F* + AlCl₃ → Cl* + AlFCl₂. Al goes to a bridging F that isn't bonded to that Mg atom. Once the gas had left, the ligand moved to another atom. The path was followed only to where the leaving halogen is still bonded to the surface, so a saddle may follow, and the rise may be larger. In r²SCAN+rVV10 it is the leaving molecule's desorption (with any later settling of the surface), after the exchange, from the most strongly bound state that a separate search found, into which no path was calculated. Along the path alone it's 2.58 eV. No saddle was found on its path. Its own record lists a doubt.", "r²SCAN+rVV10": 2.86, "HSE06-D3(BJ)": 2.77, "rev-vdW-DF2": 2.38, "RPBE": 1.29, "ωB97M-V": 2.78}, {"member": "B", "note": "F* + BCl₃ → Cl* + BFCl₂. B goes to a bridging F that isn't bonded to that Mg atom. Once the gas had left, the ligand moved to another atom. The path was followed only to where the leaving halogen is still bonded to the surface, so a saddle may follow, and the rise may be larger. In r²SCAN+rVV10 it is the leaving molecule's desorption (with any later settling of the surface), after the exchange, from the most strongly bound state that a separate search found, into which no path was calculated. Along the path alone it's 0.58 eV. No saddle was found on its path. Its own record lists a doubt.", "r²SCAN+rVV10": 0.99, "HSE06-D3(BJ)": 0.97, "rev-vdW-DF2": 0.74, "RPBE": 0.25, "ωB97M-V": 0.95}, {"member": "Ga", "note": "F* + GaCl₃ → Cl* + GaFCl₂. Ga goes to a bridging F that isn't bonded to that Mg atom. Once the gas had left, the ligand moved to another atom. No saddle was found on its path.", "r²SCAN+rVV10": 2.54, "HSE06-D3(BJ)": 2.42, "rev-vdW-DF2": 2.14, "RPBE": 1.1, "ωB97M-V": 2.46}], "agreement": {"margin": 0.03, "all methods but RPBE": {"on_each_member's_sign": {"agree": 3, "disagree": 0}, "on_each_pair's_order": {"agree": 3, "disagree": 0}}, "all methods": {"on_each_member's_sign": {"agree": 3, "disagree": 0}, "on_each_pair's_order": {"agree": 3, "disagree": 0}}, "HSE06-D3(BJ) against r²SCAN+rVV10": {"on_each_member's_sign": {"agree": 3, "disagree": 0}, "on_each_pair's_order": {"agree": 3, "disagree": 0}, "mean_difference": -0.0767, "mean_absolute_difference_as_percent_of_the_mean_size": 3.6, "mean_absolute_difference_in_changes_between_members_as_percent_of_their_mean_size": 5.3}, "rev-vdW-DF2 against r²SCAN+rVV10": {"on_each_member's_sign": {"agree": 3, "disagree": 0}, "on_each_pair's_order": {"agree": 3, "disagree": 0}, "mean_difference": -0.377, "mean_absolute_difference_as_percent_of_the_mean_size": 17.7, "mean_absolute_difference_in_changes_between_members_as_percent_of_their_mean_size": 12.3}, "ωB97M-V against r²SCAN+rVV10": {"on_each_member's_sign": {"agree": 3, "disagree": 0}, "on_each_pair's_order": {"agree": 3, "disagree": 0}, "mean_difference": -0.0667, "mean_absolute_difference_as_percent_of_the_mean_size": 3.1, "mean_absolute_difference_in_changes_between_members_as_percent_of_their_mean_size": 2.1}, "RPBE against r²SCAN+rVV10": {"on_each_member's_sign": {"agree": 3, "disagree": 0}, "on_each_pair's_order": {"agree": 3, "disagree": 0}, "mean_difference": -1.25, "mean_absolute_difference_as_percent_of_the_mean_size": 58.7, "mean_absolute_difference_in_changes_between_members_as_percent_of_their_mean_size": 44.4}}}, {"quantity": "the adsorption energy, in eV", "methods_and_checks": ["A model of a step in thermal atomic layer etching. Materials and reagents are varied systematically, so this pair needn't be a known or workable etch. A star marks what is bound to the surface. Each gas is the one written molecule, though some would condense or form dimers, as those of Al and Ga do strongly. Plane-wave PAW DFT on slabs in the DFT code, with no zero-point terms. A learned potential proposed the structures, r²SCAN+rVV10 converged them, and any other method is a single point on those. This sort missed our check against the temperatures at which chlorosilanes begin to exchange Cl for F on fluoride powders, which tests only an order. Over 14 cases, the path's highest point over the free reagent in r²SCAN+rVV10 put 16 of 22 like pairs (73%) in the measured order, where the mark was 75% and chance gives 50%. No other reagent or sort of surface was tested. Si(CH₃)₄, which doesn't react, lay above SiCl₄ on 5 of the 5 fluorides that have both values, where the mark was 5 of 6. No single step's measured barrier was found. RPBE has no dispersion term, so can put a state that dispersion binds, as it does a large adsorbed molecule, far too high. The methods' agreement is therefore also counted without it. A search with twice the effort and another seed led DFT to a highest saddle or a product over 0.1 eV lower in 8 of 28 repeated cases (by up to 1.19 eV), and to another sort of outcome in 3. On bare oxides alone, it found a lower one in 4 of 7. "], "members": [{"member": "Al", "note": "F* + AlCl₃ → Cl* + AlFCl₂. The gas is bound as an adduct, by its Al to the surface's F. Once the gas had left, the ligand moved to another atom. Its own record lists a doubt.", "r²SCAN+rVV10": -2.46, "HSE06-D3(BJ)": -2.45, "rev-vdW-DF2": -2.02, "RPBE": -0.87, "ωB97M-V": -2.42}, {"member": "B", "note": "F* + BCl₃ → Cl* + BFCl₂. The gas is bound as an adduct, by its B to the surface's F. Once the gas had left, the ligand moved to another atom. Its own record lists a doubt.", "r²SCAN+rVV10": -0.84, "HSE06-D3(BJ)": -0.88, "rev-vdW-DF2": -0.6, "RPBE": 0.25, "ωB97M-V": -0.85}, {"member": "Ga", "note": "F* + GaCl₃ → Cl* + GaFCl₂. The gas is bound as an adduct, by its Ga to the surface's F. Once the gas had left, the ligand moved to another atom.", "r²SCAN+rVV10": -1.84, "HSE06-D3(BJ)": -1.76, "rev-vdW-DF2": -1.39, "RPBE": -0.25, "ωB97M-V": -1.77}], "agreement": {"margin": 0.03, "all methods but RPBE": {"on_each_member's_sign": {"agree": 3, "disagree": 0}, "on_each_pair's_order": {"agree": 3, "disagree": 0}}, "all methods": {"on_each_member's_sign": {"agree": 2, "disagree": 1}, "on_each_pair's_order": {"agree": 3, "disagree": 0}}, "HSE06-D3(BJ) against r²SCAN+rVV10": {"on_each_member's_sign": {"agree": 3, "disagree": 0}, "on_each_pair's_order": {"agree": 3, "disagree": 0}, "mean_difference": 0.0167, "mean_absolute_difference_as_percent_of_the_mean_size": 2.5, "mean_absolute_difference_in_changes_between_members_as_percent_of_their_mean_size": 7.4}, "rev-vdW-DF2 against r²SCAN+rVV10": {"on_each_member's_sign": {"agree": 3, "disagree": 0}, "on_each_pair's_order": {"agree": 3, "disagree": 0}, "mean_difference": 0.377, "mean_absolute_difference_as_percent_of_the_mean_size": 22.0, "mean_absolute_difference_in_changes_between_members_as_percent_of_their_mean_size": 13.0}, "ωB97M-V against r²SCAN+rVV10": {"on_each_member's_sign": {"agree": 3, "disagree": 0}, "on_each_pair's_order": {"agree": 3, "disagree": 0}, "mean_difference": 0.0333, "mean_absolute_difference_as_percent_of_the_mean_size": 2.3, "mean_absolute_difference_in_changes_between_members_as_percent_of_their_mean_size": 4.9}, "RPBE against r²SCAN+rVV10": {"on_each_member's_sign": {"agree": 2, "disagree": 1}, "on_each_pair's_order": {"agree": 3, "disagree": 0}, "mean_difference": 1.42, "mean_absolute_difference_as_percent_of_the_mean_size": 83.1, "mean_absolute_difference_in_changes_between_members_as_percent_of_their_mean_size": 30.9}}}, {"quantity": "the reaction energy, in eV", "methods_and_checks": ["A model of a step in thermal atomic layer etching. Materials and reagents are varied systematically, so this pair needn't be a known or workable etch. A star marks what is bound to the surface. Each gas is the one written molecule, though some would condense or form dimers, as those of Al and Ga do strongly. Plane-wave PAW DFT on slabs in the DFT code, with no zero-point terms. A learned potential proposed the structures, r²SCAN+rVV10 converged them, and any other method is a single point on those. This sort missed our check against the temperatures at which chlorosilanes begin to exchange Cl for F on fluoride powders, which tests only an order. Over 14 cases, the path's highest point over the free reagent in r²SCAN+rVV10 put 16 of 22 like pairs (73%) in the measured order, where the mark was 75% and chance gives 50%. No other reagent or sort of surface was tested. Si(CH₃)₄, which doesn't react, lay above SiCl₄ on 5 of the 5 fluorides that have both values, where the mark was 5 of 6. No single step's measured barrier was found. RPBE has no dispersion term, so can put a state that dispersion binds, as it does a large adsorbed molecule, far too high. The methods' agreement is therefore also counted without it. A search with twice the effort and another seed led DFT to a highest saddle or a product over 0.1 eV lower in 8 of 28 repeated cases (by up to 1.19 eV), and to another sort of outcome in 3. On bare oxides alone, it found a lower one in 4 of 7. "], "members": [{"member": "Al", "note": "F* + AlCl₃ → Cl* + AlFCl₂. Once the gas had left, the ligand moved to another atom. A first search with the ligand held on the reacting atom put it 0.5 eV higher in r²SCAN+rVV10. Its own record lists a doubt.", "r²SCAN+rVV10": 0.12, "HSE06-D3(BJ)": 0.07, "rev-vdW-DF2": 0.17, "RPBE": 0.31, "ωB97M-V": 0.09}, {"member": "B", "note": "F* + BCl₃ → Cl* + BFCl₂. Once the gas had left, the ligand moved to another atom. A first search with the ligand held on the reacting atom put it 0.5 eV higher in r²SCAN+rVV10. Its own record lists a doubt.", "r²SCAN+rVV10": -0.26, "HSE06-D3(BJ)": -0.31, "rev-vdW-DF2": -0.14, "RPBE": -0.01, "ωB97M-V": -0.29}, {"member": "Ga", "note": "F* + GaCl₃ → Cl* + GaFCl₂. Once the gas had left, the ligand moved to another atom. A first search with the ligand held on the reacting atom put it 0.5 eV higher in r²SCAN+rVV10.", "r²SCAN+rVV10": 0.7, "HSE06-D3(BJ)": 0.65, "rev-vdW-DF2": 0.75, "RPBE": 0.85, "ωB97M-V": 0.69}], "agreement": {"margin": 0.03, "all methods but RPBE": {"on_each_member's_sign": {"agree": 3, "disagree": 0}, "on_each_pair's_order": {"agree": 3, "disagree": 0}}, "all methods": {"on_each_member's_sign": {"agree": 2, "disagree": 0, "too_close_to_tell": 1}, "on_each_pair's_order": {"agree": 3, "disagree": 0}}, "HSE06-D3(BJ) against r²SCAN+rVV10": {"on_each_member's_sign": {"agree": 3, "disagree": 0}, "on_each_pair's_order": {"agree": 3, "disagree": 0}, "mean_difference": -0.05, "mean_absolute_difference_as_percent_of_the_mean_size": 13.9, "mean_absolute_difference_in_changes_between_members_as_percent_of_their_mean_size": 0.0}, "rev-vdW-DF2 against r²SCAN+rVV10": {"on_each_member's_sign": {"agree": 3, "disagree": 0}, "on_each_pair's_order": {"agree": 3, "disagree": 0}, "mean_difference": 0.0733, "mean_absolute_difference_as_percent_of_the_mean_size": 20.4, "mean_absolute_difference_in_changes_between_members_as_percent_of_their_mean_size": 7.3}, "ωB97M-V against r²SCAN+rVV10": {"on_each_member's_sign": {"agree": 3, "disagree": 0}, "on_each_pair's_order": {"agree": 3, "disagree": 0}, "mean_difference": -0.0233, "mean_absolute_difference_as_percent_of_the_mean_size": 6.5, "mean_absolute_difference_in_changes_between_members_as_percent_of_their_mean_size": 2.1}, "RPBE against r²SCAN+rVV10": {"on_each_member's_sign": {"agree": 2, "disagree": 0, "too_close_to_tell": 1}, "on_each_pair's_order": {"agree": 3, "disagree": 0}, "mean_difference": 0.197, "mean_absolute_difference_as_percent_of_the_mean_size": 54.6, "mean_absolute_difference_in_changes_between_members_as_percent_of_their_mean_size": 10.4}}}]}